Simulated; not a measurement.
{"formula": "HoCrO4", "space_group": "I4_122", "property": "relaxed structure and formation energy", "method": {"name": "r²SCAN+U (U = 1 eV on Cr)", "program": "our DFT code", "known_error": "On oxides and halides with a U in our tests, it missed measured formation enthalpies by 0.03 eV per atom and volumes by 1% on average. Its competing phases and elements may have used one too. Put on one zero, their energies agreed within 0.13 meV per atom in nine of ten, but about one magnetic run in fifty ended in another state."}, "notes": ["A learned potential took the relaxation's first steps, and DFT finished it. No distortion of lower symmetry was looked for, except any that an order of spins or orbitals brings, so the crystal may be unstable against one.", "The hull is built from a list of measured and predicted phases of these elements, in the same method. Most of those were relaxed by a learned potential and then loosely by DFT, which in a few left the potential's cell as it was.", "The energies of the metals with a U, and of O₂, F₂ and Cl₂, each have a shift that is fitted to measured formation enthalpies.", "Ho is calculated as trivalent, with its 4f electrons held in the core, so their moment and levels are left out. Its PAW file is pslibrary's, regenerated with an added f projector that was set by agreement with VASP.", "r²SCAN+U can choose the wrong magnetic order, or give one to a crystal that really has none.", "With a U, an order of the d orbitals can distort a crystal far more than it really does."], "caution": "Some of these results are doubtful; see the notes after them.", "structure": {"cell": {"a": 7.074, "c": 6.211}, "sites": [["Ho", "4a", 0, 0, 0], ["Cr", "4b", 0, 0, 0.5], ["O", "16g", 0.0049, 0.6835, 0.925]], "relaxed_in": "r²SCAN+U (U = 1 eV on Cr)", "before_relaxation": {"source": "a measured one from the Crystallography Open Database", "space_group": "I4_1/amd", "origin_choice": 2, "cell": {"a": 7.12, "c": 6.255}, "sites": [["Ho", "4a", 0, 0.75, 0.125], ["Cr", "4b", 0, 0.25, 0.375], ["O", "16h", 0, 0.068, 0.207]]}}, "values": {"formation_energy_eV_per_atom": -2.817, "energy_above_hull_meV_per_atom": 0, "band_gap_eV": 0.38, "gap_is_direct": false, "least_direct_gap_eV": 0.62, "density_g_per_cm3": 6.0, "volume_Å3_per_atom": 12.95, "magnetic_order_without_4f_moments": "ferromagnetic", "kind_of_order_is_decided_in_this_method": true, "net_moment_without_4f_moments_μB_per_formula_unit": 1.0, "dimensions_of_bonding": 3, "is_polar": false, "nearest_neighbours_Å": {"Cr–O": 1.69, "Ho–O": 2.29}, "neighbours": {"Ho": "8 O (4 at 2.29 and 4 at 2.40 Å)", "Cr": "4 O at 1.69 Å [CrO₄ tetrahedron, angles 100 to 116°]", "O": "1 Cr at 1.69 Å and 2 Ho at 2.29 and 2.40 Å"}, "shortest_distances_of_other_pairs_Å": {"Ho–Cr": 3.11, "Ho–Ho": 3.86, "Cr–Cr": 3.86}, "lowest_mixture_of_other_formulas": [{"formula": "Ho2Cr3O12", "space_group": "Fddd", "share_of_atoms": 0.472, "formation_energy_eV_per_atom": -2.415, "structure_is_by_analogy": true}, {"formula": "HoCrO3", "space_group": "Pnma", "share_of_atoms": 0.278, "formation_energy_eV_per_atom": -3.265, "structure_is_from": "the Materials Project"}, {"formula": "Ho2CrO6", "space_group": "P2_1/m", "share_of_atoms": 0.25, "formation_energy_eV_per_atom": -3.054, "structure_is_from": "our own calculations"}], "energy_above_that_mixture_meV_per_atom": -6}, "measured": ["Measured at an unlisted temperature, in space group I4_1/amd: a = 7.120 Å and c = 6.255 Å (Comptes Rendus Hebdomadaires des Seances de l'Academie des Sciences 259, 411, 1964; COD 1008139). The relaxed volume is 2.0% smaller. The relaxed crystal is less symmetric than the measured one: its atoms are displaced by up to 0.06 Å.", "The measured magnetic order is ferromagnetic, by neutron diffraction, at low temperature (quoted by Palacios et al., Journal of Solid State Chemistry, 2022). The calculation holds the 4f electrons of Ho in the core, and so leaves out their moments.", "The measured Curie temperature is 18 K, by magnetic susceptibility, on a polycrystal (Midya et al., arXiv:1309.1242, 2013). The calculation holds the 4f electrons of Ho in the core, and so leaves out their moments.", "A real order can be non-collinear, or repeat over a longer distance than any of the few arrangements that are calculated.", "Measured on HoCrO4 (I41/amd): volume 13.21 Å³/atom (diffraction)."], "notes_on_the_results": {"notes": ["The crystal's structure is within 0.1 Å of space group I4_1/amd.", "The crystal's relaxation began in space group I4_1/amd with 12 atoms in the primitive cell, and didn't keep that symmetry.", "The formation energy is relative to hcp Ho (with weak ferromagnetic 5d moments in r²SCAN+U; another order or stacking of that metal may lie slightly lower), Cr's fitted energy and O₂'s fitted energy.", "Another structure of this formula, a measured one (COD 1528417) in space group I4_1/a, lies 10 meV per atom above the crystal.", "Formation energies here have false steps from one lanthanide to the next. In our tests against measurement, and relative to La₂O₃, the sesquioxides in plain r²SCAN are bound too weakly by 0.4 eV for each Pr, 0.25 for Nd and 0.1 for Sm, and too strongly for Tb to Tm. The steps are smaller in alloys. The energy above the hull mostly cancels these steps. These calculations overstate the lanthanides' contraction. In our r²SCAN tests against measured cells, insulators' volumes were typically 2% too large with Pr or Nd and 1 to 2% too small with Dy to Tm, against 0.5% too large with Y, La or Lu.", "Occupations of the d shells' natural orbitals, out of 1 for each spin, with U = 1 eV on Cr: Cr, majority 0.95, 0.45, 0.43, 0.40, 0.38 and minority 0.38, 0.36 × 2, 0.32, 0.25.", "The electrons with a U may settle in several states, and this is the lowest that a search found in this cell. The orbitals with a U have less symmetry than the starting structure, and the atoms were free to follow.", "The band gap is indirect, from a point near k = (0.5, 0.5, 0.44) to a point near k = (0.22, 0.22, 0). Both edges of the gap belong to the majority spin. The least direct gap within one spin lies at a point near k = (0.34, 0.34, 0.23). Here k is in the reciprocal axes of the conventional cell.", "In our tests on oxides of tetravalent or pentavalent Cr, so narrow a gap in r²SCAN with a U was typically a quarter of HSE06's. So it may be several times too narrow, though the only one that we could set against measurement was too wide."]}, "run_times": {"relaxation_and_ground_state": ["Our DFT code, r²SCAN+U single point, 16 runs: from 6 s (12 atoms, 5×5×5 k-mesh, light settings) to 29 s (12 atoms, 192 k-points, spin-polarised, light settings) on 4 vCPUs (AMD EPYC), summing to 3.6 min.", "Our DFT code, r²SCAN+U single point, 7 runs (spin-polarised, light settings): from 17 s (24 atoms, 64 k-points) to 44 s (48 atoms, 32 k-points) on 16 vCPUs (AMD EPYC), summing to 3.1 min.", "Our DFT code, r²SCAN+U search for the lowest filling of the orbitals, 3 runs (12 atoms, 3×3×3 k-mesh, spin-polarised, light settings): 5 to 86 s each on 4 vCPUs (AMD EPYC), summing to 2.2 min.", "Our DFT code, r²SCAN+U relaxation, 6 runs (spin-polarised): from 8 s (12 atoms, 5×5×5 k-mesh, 2 steps) to 2.0 min (48 atoms, 64 k-points, 3 steps) on 16 vCPUs (AMD EPYC), summing to 3.5 min.", "Our DFT code, r²SCAN+U single point with band energies, 2 runs (12 atoms, 256 k-points, spin-polarised): 13 s (bands at 40 k-points) and 17 s (bands at 96 k-points) on 16 vCPUs (AMD EPYC).", "Our DFT code, r²SCAN+U single point with band energies (12 atoms, 256 k-points, bands at 10 k-points, spin-polarised): 17 s on 4 vCPUs (AMD EPYC).", "Together these used 2.3 vCPU-hours."]}}